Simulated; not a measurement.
{"material": "amorphous Zr₃₆Ir₂₆Cu₂₁Ta₁₇", "nominal_atomic_percent": {"Cu": 21.0, "Ir": 26.0, "Ta": 17.0, "Zr": 36.0}, "how_its_cells_were_made": "The learned potential PET-MAD-S 1.6 cooled 6 melts of about 100 atoms (starting temperature 2500 to 2800 K) at 20 to 22 K/ps, with its pressure corrected to DFT's, to 45% of their starting temperature, and then to 300 K in a few ps. VASP, in r²SCAN at one k-point, without spin, then relaxed each glass's atoms and volume at 0 K. So fast a quench leaves more disorder than a real glass has, and the composition may really crystallise or unmix.", "cell": "Number 1 of 6. One cell's values scatter about the glass's.", "atoms_in_the_cell": {"Cu": 21, "Ir": 26, "Ta": 17, "Zr": 36}, "structure": {"method": "A learned potential's quench, relaxed in r²SCAN by VASP.", "cubic_cell_side_angstrom": 12.136, "positions_angstrom": {"Cu": [[8.04, 7.38, 1.67], [5.64, 11.77, 6.52], [11.28, 11.2, 2.83], [1.16, 9.07, 6.46], [0.83, 2.23, 7.72], [9.68, 9.39, 1.83], [12.14, 9.53, 0.94], [5.34, 11.26, 3.54], [1.24, 6.5, 7.5], [1.89, 2.85, 3.37], [7.3, 3.48, 10.8], [3.86, 11.79, 8.25], [5.17, 9.36, 7.06], [6.14, 4.92, 7.49], [3.05, 11.27, 10.68], [5.19, 9.99, 11.41], [7.41, 2.97, 3.48], [4.95, 6.97, 7.97], [6.7, 8.52, 8.83], [8.26, 2.2, 6.35], [7.96, 3.62, 8.3]], "Ir": [[9.16, 1.06, 2.86], [10.78, 10.67, 7.64], [10.45, 8.97, 11.23], [3.61, 9.43, 3.13], [11.34, 1.67, 11.55], [4.16, 1.27, 3.84], [3.42, 2.18, 8.34], [2.51, 3.49, 10.69], [5.17, 6.01, 5.28], [2.78, 6.54, 9.69], [0.52, 11.07, 5.13], [0.15, 1.87, 5.05], [9.2, 8.14, 8.45], [8.16, 0.2, 7.85], [1.36, 7.1, 1.41], [8.46, 8.13, 4.04], [7.17, 11.72, 11.84], [5.4, 7.99, 1.01], [8.91, 10.72, 3.9], [10.56, 3.0, 7.37], [0.04, 6.79, 5.32], [8.31, 4.62, 5.76], [4.97, 3.32, 0.31], [10.29, 4.6, 2.31], [2.72, 4.72, 5.0], [9.02, 5.3, 0.02]], "Ta": [[8.36, 1.17, 10.27], [5.97, 1.81, 8.15], [1.86, 0.13, 3.27], [9.19, 10.54, 9.65], [10.87, 0.94, 8.92], [0.75, 7.37, 11.07], [1.2, 11.84, 0.63], [9.89, 3.61, 9.99], [9.94, 3.03, 4.36], [1.47, 1.25, 10.22], [4.03, 11.37, 1.24], [10.36, 6.42, 10.4], [0.45, 4.28, 6.04], [2.72, 2.08, 5.78], [7.67, 6.01, 9.58], [9.92, 6.09, 4.34], [5.07, 7.4, 10.59]], "Zr": [[7.25, 0.46, 4.64], [6.12, 1.26, 1.68], [6.37, 5.57, 0.35], [7.02, 5.67, 3.54], [10.16, 5.67, 7.5], [6.2, 11.01, 9.22], [7.04, 10.16, 1.81], [5.04, 4.39, 9.88], [11.7, 1.82, 2.25], [7.99, 10.08, 6.59], [4.43, 3.76, 2.99], [4.92, 1.18, 10.81], [3.31, 4.69, 7.57], [2.62, 2.11, 0.91], [2.95, 9.11, 8.89], [11.9, 8.36, 8.55], [3.83, 6.82, 2.85], [5.84, 8.78, 4.48], [3.15, 7.56, 5.83], [3.35, 10.77, 5.45], [10.73, 7.1, 1.31], [2.81, 9.02, 0.24], [7.46, 7.08, 6.47], [12.01, 4.24, 0.07], [0.73, 5.26, 3.12], [0.28, 10.64, 10.44], [3.13, 5.52, 0.09], [10.27, 0.22, 5.6], [7.79, 8.45, 11.4], [5.59, 3.13, 5.63], [1.18, 11.69, 7.65], [0.5, 4.57, 9.25], [1.03, 8.97, 3.47], [9.94, 11.64, 0.38], [8.98, 2.71, 0.75], [10.63, 9.0, 5.43]]}}, "density": {"method": "The volume that VASP's r²SCAN gave after the learned potential's quench.", "known_error": "Against 31 measured amorphous metals it was 3% high on average, and its root-mean-square error in a change was 9%.", "g_per_cm3": 11.8}, "resistivity": {"method": "Calculated by the Kubo–Greenwood formula, in r²SCAN without spin, by our plane-wave PAW DFT code, at 500 eV on a shifted 3×3×3 mesh. The formula's delta function is broadened to a half-width of 0.1 eV at 1/e of its height. The conductivity is averaged over the axes. The structure is VASP's relaxed one, with no thermal motion, so the temperature enters only by the Fermi function. Spin–orbit coupling, localisation beyond the cell, and a real sample's impurities, voids and surfaces are left out.", "known_error": "It narrowly missed our bar on 93 measured amorphous metals with under 40% of Mn, Fe and Co. It was about 10% low on average, and the root-mean-square error of the logarithm was 26% (32% among films), against 53% for one constant. By a split made afterwards, the 71 that are based on transition metals give 21% against 28%, with 83% of clearly different pairs in the right order, where our bar is 85%. All ten that measure over 300 µΩ cm came out at 0.4 to 0.7 of that. Only one of the 93 held nitrogen, and none was a boride or phosphide of an early transition metal.", "at_300_k_microohm_cm": 196.0, "at_other_broadenings_microohm_cm": {"0.05 eV": 192.0, "0.2 eV": 191.0, "0.4 eV": 179.0}, "notes_on_the_results": {"cautions": ["Among the checked alloys that were calculated at 100 to 200 µΩ cm, one constant did as well as this method (22%), so a small difference from another such alloy may not be real."]}}, "density_of_states": {"method": "Our sums over the same levels, in r²SCAN without spin, by our plane-wave PAW DFT code, each broadened by exp(−x²/s²) with s = 0.15 eV, and counting both spins.", "known_error": "It wasn't checked against measurements. A measured Sommerfeld coefficient is larger than the bare one, by the electrons' coupling to vibrations and spins.", "at_the_fermi_level_per_ev_and_atom": 0.7}, "run_times": ["r²SCAN ground state and Kubo–Greenwood sums in our DFT code (100 atoms): 441 s on 16 vCPUs (AMD EPYC)."]}